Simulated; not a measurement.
{"formula": "FeTiO3", "space_group": "R-3", "property": "relaxed structure and ground state", "method": {"name": "PBE+D3", "program": "dft", "in_general": "The crystal is relaxed with density functional theory in a plane-wave PAW code, using PBE+D3, with spin. That is PBE, a GGA functional, with the D3(BJ) correction for dispersion forces. DFT starts from a learned potential's guess (PET-MAD or PET-OMat) where that lies near the starting structure, and from the starting structure too where the guess goes far. A few collinear magnetic orders are tried wherever a moment survives, and the relaxation keeps the starting symmetry unless such an order lowers it. All this is at 0 K, for perfectly ordered crystals, without zero-point energy, spin–orbit coupling or a Hubbard U.", "caveats": ["The ground state's runs didn't search the filling of the open d or f shell, so a state of lower energy, perhaps with a gap, may have been missed."]}, "structure": {"cell": {"a": 5.054, "c": 13.954}, "sites": [["Fe", "6c", 0, 0, 0.1486], ["Ti", "6c", 0, 0, 0.3521], ["O", "18f", 0.0161, 0.3636, 0.9201]], "relaxed_in": "PBE+D3", "starting_structure": "a measured one from the Crystallography Open Database", "before_relaxation": {"space_group": "R-3", "cell": {"a": 5.088, "c": 14.091}, "sites": [["Fe", "6c", 0, 0, 0.1446], ["Ti", "6c", 0, 0, 0.3536], ["O", "18f", 0.0162, 0.373, 0.9217]]}}, "values": {"volume_Å3_per_atom": 10.29, "density_g_per_cm3": 4.9, "formation_energy_eV_per_atom": -2.223, "band_gap_eV": 0.0, "magnetic_order": "ferromagnetic", "net_spin_moment_μB_per_formula_unit": 4.0, "largest_atomic_spin_moment_μB": 3.35}, "measured": ["Measured at an unlisted temperature: a = 5.088 Å and c = 14.091 Å (Yamanaka et al., Physics and Chemistry of Minerals, 2007; COD 9010912). The relaxed volume is 2.3% smaller. In the measured cell, the relaxed fractional coordinates put every atom within 0.06 Å of its measured place."], "notes_on_the_results": {"notes": ["Relaxed FeTiO₃: space group R-3, 10 atoms in the primitive cell, 10.29 Å³ per atom, 4.90 g/cm³", "Neighbours: Fe has 6 O (3 at 2.04 and 3 at 2.15 Å) [FeO₆ octahedron, angles 79 to 100°]. Ti has 6 O (3 at 1.90 and 3 at 2.09 Å) [TiO₆ octahedron, angles 81 to 101°]. O has 2 Ti at 1.90 and 2.09 Å and 2 Fe at 2.04 and 2.15 Å. The shortest Fe–Ti distance is 2.84 Å, Fe–Fe 2.96 Å and Ti–Ti 2.96 Å.", "Formation energy: −2.223 eV per atom, from ferromagnetic bcc Fe (space group Im-3m), ω-Ti (space group P6/mmm; PBE+D3 puts this form 15 meV per atom lower than hcp Ti) and O₂ molecules.", "Magnetism: ferromagnetic, with a net moment of 4.00 μB per formula unit (μ₀M = 0.906 T). The moments within atomic spheres, whose radii are about 0.4 of each atom's shortest bond and so grow with it, are Fe 3.35, O 0.10 μB.", "This is the lowest state found from 14 collinear starts. On the structure relaxed from parallel spins, rougher runs with fewer k-points give the states these energies in meV per Fe, by the share of Fe–Fe pairs that are opposed: parallel, 0; none at 2.96 Å and half at 4.15 Å, +16.1; none at 2.96 Å and all at 4.15 Å, +33; 1/3 at 2.96 Å and none at 4.15 Å, +53; all at 2.96 Å and all at 4.15 Å, +207. With each relaxed and with the full k-points, the best other state of short period lies 18.2 meV per Fe higher. An order that turns over less often, as with two layers up and two down, or unevenly, as with one spin in four, lies closer to parallel spins, at +14.8 meV per Fe with the full k-points, but isn't counted as the best other state. The list leaves out further states, from +54 up.", "The Fe ions lie on a symmetry axis with their d level partly filled. Uniform strains that split it led to no clearly lower state, but no run started from a Jahn–Teller distortion that alternates from ion to ion. So PBE+D3 could have missed a gap that needs such a distortion, or an order of the orbitals or charges.", "Band gap (PBE+D3): none, so it is a metal. The density of states at the Fermi level, averaged over about 0.1 eV, is 0.45 per eV per atom. Its spin polarisation is 100%, in favour of the minority spin. It is a half-metal: the majority spin has a gap of 1.80 eV, with the Fermi level 0.95 eV above the gap's lower edge."]}, "run_times": {"this_calculation": ["PBE+D3 single point, 12 runs: from 2 s (10 atoms, 6×6×6 k-mesh, light settings) to 61 s (10 atoms, 5×5×5 k-mesh, spin-polarised, light settings) on 4 vCPUs (Intel Xeon), summing to 3.3 min.", "PBE+D3 single point, 11 runs (spin-polarised): from 4 s (20 atoms, 108 k-points, light settings) to 1.8 min (10 atoms, 10×10×10 k-mesh) on 16 vCPUs, summing to 8.2 min.", "PBE+D3 relaxation, 4 runs: from 18 s (10 atoms, 432 k-points, 9 steps) to 5.1 min (40 atoms, 121 k-points, spin-polarised, 8 steps) on 16 vCPUs (Intel Xeon), summing to 8.3 min.", "PBE+D3 relaxation (10 atoms, 6×6×6 k-mesh, 2 steps): 5 s on 4 vCPUs (Intel Xeon).", "PBE+D3 single point with band energies, 3 runs (10 atoms, 1,024 k-points, spin-polarised): from 21 s (bands at 15 k-points) to 95 s (bands at 391 k-points) on 16 vCPUs, summing to 2.3 min.", "s-dftd3, D3 dispersion energies at several volumes (10 atoms): 1 s on 4 vCPUs (AMD EPYC).", "Together these used 5.2 vCPU-hours."]}}